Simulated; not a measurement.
{"formula": "Gd5Si3", "space_group": "P6_3/mcm", "property": "Bader charges", "method": {"name": "r²SCAN, with Bader's analysis of the density", "program": "our DFT code", "known_error": "In our tests on over 100 crystals, our DFT code's and VASP's mean charges of an element differed by 0.01 e in the median, and by about 0.3 e at most, in perchlorates, where our DFT code's match a calculation with all the electrons."}, "notes": ["A Bader charge is not an oxidation state: in a salt it's usually smaller, and in an alloy it also counts how the atoms share the space.", "Our own script averages the atoms' charges, and gives any maximum of the density on a bond between two like atoms of a non-metal or metalloid to those atoms.", "Electrons between the atoms, as in an electride, count as an atom's unless the density has a maximum there.", "The remaining notes are on the crystal's structure and ground state.", "A real form can lie above another if it is made at high pressure or temperature. DFT can also misrank two forms, as r²SCAN puts rutile above anatase, and hcp Co above bcc.", "r²SCAN can choose the wrong magnetic order in a metal."], "caution": "The crystal's structure or ground state is in some doubt; see the notes after the results.", "structure": {"cell": {"a": 8.615, "c": 6.364}, "sites": [["Gd", "4d", "1/3", "2/3", 0], ["Gd", "6g", 0.2614, 0, 0.25], ["Si", "6g", 0.6162, 0, 0.25]], "relaxed_in": "r²SCAN", "starting_structure": "a measured one from the Crystallography Open Database"}, "values": {"mean_charges_e": {"Gd": 1.26, "Si": -2.1}, "mean_basin_volumes_Å3": {"Gd": 21.1, "Si": 33.0}}, "ground_state": {"method": "r²SCAN", "program": "our DFT code", "energy_above_hull_meV_per_atom": 8, "magnetic_order": "ferromagnetic"}, "notes_on_the_results": {"notes": ["The remaining notes are on the crystal's structure and ground state.", "The crystal lies 8 meV per atom above another structure of this formula, one built by analogy with a form of Ce₅Si₃, in space group I4/mcm."]}, "run_times": {"this_property": ["Our DFT code, r²SCAN single point with Bader charges (16 atoms, 288 k-points, spin-polarised): 63 s on 16 vCPUs (AMD EPYC)."]}}